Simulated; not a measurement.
{"formula": "CeYH2Cl4", "space_group": "P-6m2", "property": "magnetic ground state among collinear orders", "method": {"name": "r²SCAN+rVV10", "program": "dft", "known_error": "On compounds of Ce, Yb and the actinides in our tests, it told rightly whether a magnet has a net moment or is an antiferromagnet in 29 of 41, and gave moments to 30 of 43 that have no magnetic order. Its competing phases and elements may have used any of our builds. Put on one zero, their energies agreed within 0.13 meV per atom in nine of ten, but about one magnetic run in fifty ended in another state."}, "notes": ["The moments are spins alone, and a site's is that within a sphere whose radius is about 0.4 of its atom's shortest bond.", "r²SCAN leaves the 4f electron of trivalent Ce at the Fermi level, which can make an insulator a metal. A partly filled 4f shell has several states in r²SCAN, and a calculation can end in one that is up to 0.1 eV per atom above the lowest.", "The moment on Ce is the spin alone, without the orbital moment, which opposes the spin and is usually larger."], "caution": "Some of these results are doubtful; see the notes after them.", "structure": {"cell": {"a": 3.848, "c": 12.921}, "sites": [["Ce", "1a", 0, 0, 0], ["Y", "1b", 0, 0, 0.5], ["H", "1c", "1/3", "2/3", 0], ["H", "1f", "2/3", "1/3", 0.5], ["Cl", "2h", "1/3", "2/3", 0.3673], ["Cl", "2i", "2/3", "1/3", 0.1407]], "relaxed_in": "r²SCAN+rVV10", "starting_structure": "a calculated one from the Open Quantum Materials Database"}, "values": {"magnetic_order": "antiferromagnetic", "kind_of_order_is_decided_in_this_method": false, "net_moment_μB_per_formula_unit": 0.0, "site_moments_μB": {"Ce": [0.9, -0.9]}, "list_of_orders": [{"order": "the ground state's order (spins opposed in 2/3 of the Ce–Ce pairs at 3.84 Å, 1/3 at 6.65 Å and all at 12.94 Å)", "energy_meV_per_magnetic_atom": -115}, {"order": "parallel spins", "energy_meV_per_magnetic_atom": 0}, {"order": "spins opposed in none of the Ce–Ce pairs at 3.84 Å, none at 6.65 Å and all at 12.94 Å", "energy_meV_per_magnetic_atom": 0.0}, {"order": "spins opposed in 2/3 of the Ce–Ce pairs at 3.84 Å, 2/3 at 6.65 Å and all at 12.94 Å", "energy_meV_per_magnetic_atom": 3.3}]}, "ground_state": {"method": "r²SCAN+rVV10", "program": "dft", "energy_above_hull_meV_per_atom": 22}, "notes_on_the_results": {"notes": ["By their coarse meshes of k-points, the list's energies can be several meV off.", "The magnetic order is undecided, since the states that were compared may fill their orbitals differently. The values are for the one that ends lowest. Spins are opposed in 2/3 of the Ce–Ce pairs at 3.85 Å.", "This is the lowest state found from six collinear starts. The list's distances and energies, per Ce, are from rougher runs with fewer k-points, on the structure relaxed from parallel spins. With the two compared states relaxed and with the full k-points, this state lies 116 meV per Ce below parallel spins. The list leaves out further states, from +5.0 up.", "In our runs on such 4f spins, the parallel order and the best opposed one mostly lie within a few meV, so a difference this large probably comes from another filling of the 4f orbitals. So the order is in doubt.", "Beside the open 4f shell of trivalent Ce, the gap in r²SCAN+rVV10 usually opens at the 4f levels, and one of this size was typically a third of HSE06's in our tests."]}}